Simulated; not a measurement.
{"formula": "SrSi7N10", "space_group": "Pc", "property": "surface energy and band edges", "of": {"face": "(1 0 0)", "terminations": ["half a plane of Sr, with N at 0.87 Å beneath it as cut", "half a plane of Sr, with N at 0.38 Å beneath it as cut"]}, "method": {"name": "r²SCAN on a slab, with HSE06 for the band edges that are marked so", "program": "dft", "known_error": "In our tests on ten faces, ionisation energies were on average 0.4 eV off in HSE06 and 0.8 in r²SCAN, and up to 1.1 and 1.7 too low (MgO), and seven faces' affinities 0.3 and 0.4 eV off on average, and up to 0.9 and 1.2; the surface energy is untested."}, "notes": ["The band edges are the crystal's own, and leave out the face's states in the gap, which either side may hold.", "The cut leaves half of one plane on each side, and a face that ends in a whole plane can have very different values.", "The slab's two sides differ, so its energy and stress are their means, and any pair of numbers is in the order of the terminations.", "The slab is bare and stoichiometric. A learned potential (PET-OMat) chose its cut and starting positions, from which r²SCAN relaxed it, with its middle held. A reconstruction may have been missed.", "The remaining notes are on the crystal's structure and ground state.", "The gap in r²SCAN is typically 20 to 30% too narrow, by our tests."], "caution": "Some of these results are doubtful; see the notes after them.", "structure": {"cell": {"a": 6.835, "b": 6.729, "c": 9.61, "beta": 106.11}, "sites": [["Sr", "2a", 0.005, 0.0507, 0.0054], ["Si", "2a", 0.1015, 0.3761, 0.3556], ["Si", "2a", 0.2852, 0.3654, 0.6721], ["Si", "2a", 0.4121, 0.0258, 0.3372], ["Si", "2a", 0.467, 0.3708, 0.9773], ["Si", "2a", 0.5972, 0.0267, 0.649], ["Si", "2a", 0.6548, 0.3805, 0.2811], ["Si", "2a", 0.8419, 0.395, 0.5913], ["N", "2a", 0.0635, 0.3821, 0.532], ["N", "2a", 0.2037, 0.156, 0.3335], ["N", "2a", 0.2471, 0.416, 0.8405], ["N", "2a", 0.3827, 0.1317, 0.6879], ["N", "2a", 0.4524, 0.4619, 0.1411], ["N", "2a", 0.5043, 0.1175, 0.9931], ["N", "2a", 0.6319, 0.1298, 0.3006], ["N", "2a", 0.6644, 0.4986, 0.4406], ["N", "2a", 0.7952, 0.1659, 0.6437], ["N", "2a", 0.872, 0.422, 0.2263]], "relaxed_in": "r²SCAN", "starting_structure": "a calculated one from the Materials Project", "slab": {"atoms": 108, "thickness_A": 19.7, "surface_cell": {"a": 6.73, "b": 9.61, "gamma": 90.0}}}, "values": {"mean_surface_energy_J_per_m2": 1.63, "ionisation_energy_eV": [5.62, 5.2], "electron_affinity_eV": [1.07, 0.65], "ionisation_energy_hse06_eV": [6.21, 5.78], "electron_affinity_hse06_eV": [0.89, 0.46], "filled_surface_states_above_valence_top_eV": 0.26, "empty_surface_states_below_conduction_bottom_eV": 0.94, "mean_tensile_surface_stress_averaged_over_directions_N_per_m": -1.2, "outer_atoms_move_out_from_slab_middle_A": [{"Sr": -0.78}, {"Sr": -0.62}]}, "ground_state": {"method": "r²SCAN", "program": "dft", "energy_above_hull_meV_per_atom": 16, "magnetic_order": "none"}, "notes_on_the_results": {"notes": ["Relaxing moves Sr atoms by up to 1.0 Å, so the values are of a face that has rearranged, and may no longer end as it was cut.", "The cut breaks 9.3 Sr–N (2.65 to 3.15 Å) and 6.2 Si–N (1.74 to 1.76 Å) bonds per nm², besides 7.7 Sr–N (3.42 to 3.57 Å) contacts, for the two new faces together."]}, "run_times": {"this_property": ["The learned potential PET-OMat, first guess at the structure, which DFT may not use (36 atoms): 18 s on 4 vCPUs (AMD EPYC).", "The learned potential PET-OMat, screening and relaxations of candidate slabs, 5 runs: from 74 s (at most 128 atoms, 1 face) to 9.1 min (at most 128 atoms, 12 faces) on 16 vCPUs, summing to 24 min.", "r²SCAN single point, 20 runs: from 12 s (36 atoms, 36 k-points) to 6.6 min (108 atoms, 40 k-points, cell with vacuum) on 16 vCPUs (AMD EPYC), summing to 32 min.", "r²SCAN single point, 2 runs (36 atoms): 23 s (3×3×3 k-mesh) and 32 s (30 k-points) on 4 vCPUs (AMD EPYC).", "r²SCAN relaxation in a fixed cell, 7 runs (cell with vacuum): from 35 s (72 atoms, 6 k-points, 7 steps) to 6.7 min (108 atoms, 24 k-points, 8 steps) on 16 vCPUs (AMD EPYC), summing to 14 min.", "r²SCAN single point with band energies, 2 runs (108 atoms, 9 k-points, bands at 17 k-points, cell with vacuum): 99 s to 1.9 min each on 16 vCPUs (AMD EPYC).", "r²SCAN single point with band energies, 2 runs (36 atoms, bands at 1 k-point): 19 s (12 k-points) and 23 s (18 k-points) on 4 vCPUs (AMD EPYC).", "HSE06 single point with band energies (36 atoms, 12 k-points, bands at 1 k-point): 32 s on 16 vCPUs (AMD EPYC).", "HSE06 single point, 3 runs (72 atoms, cell with vacuum): from 13 min (4 k-points) to 47 min (6 k-points) on 16 vCPUs (AMD EPYC), summing to 76 min.", "Together these used 40 vCPU-hours.", "These runs were for 5 cuts of its faces together."]}}